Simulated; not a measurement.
{"series": "GaSe in rhombohedral (ABC) stacking", "what_changes": "the number of layers", "about": "These values are gathered from the members' own records, and the series may have further members that aren't given here. A pair of members is compared in the methods that have both. The methods disagree on it if two put it in opposite orders, each by more than any stated margin, and it's otherwise too close to tell if one is within that margin. Signs are counted likewise. A percentage is null where the mean size is within the margin. Agreement between methods doesn't show that they're right.", "quantities": [{"quantity": "the potential's step, in mV", "methods_and_checks": ["Plane-wave PAW DFT in VASP, for free-standing layers with static nuclei, each in its method's own structure. Any values in HSE06 or the RPA are instead single points on the r²SCAN+rVV10 structures. Each layer's type of structure is assumed, and it may never have been made in that form. A stacking's letters are its planes' sites from the bottom, with capitals for the anions and a space between layers. A step is the electrostatic potential in the vacuum above less that below. r²SCAN+rVV10's steps are 10% off measured ones in bilayers and 20% in thicker stacks, for BN and dichalcogenides. It puts MoS₂'s above those of WS₂, MoSe₂ and WSe₂, where the one study of all four puts it lowest. Binding energies and gaps weren't checked against measurements. "], "members": [{"member": "3 layers, as AbbA BccB CaaC", "r²SCAN+rVV10": -34.7, "LDA": -60.9, "HSE06-D3(BJ)": -30.6}, {"member": "4 layers, as AbbA BccB CaaC AbbA", "r²SCAN+rVV10": -52.9, "LDA": -91.0, "HSE06-D3(BJ)": -46.5}, {"member": "5 layers, as AbbA BccB CaaC AbbA BccB", "r²SCAN+rVV10": -70.7, "LDA": -119.5, "HSE06-D3(BJ)": -62.1}], "agreement": {"margin": 2.0, "all methods": {"on_each_member's_sign": {"disagree": 0}, "on_each_pair's_order": {"disagree": 0}}, "LDA against r²SCAN+rVV10": {"on_each_member's_sign": {"disagree": 0}, "on_each_pair's_order": {"disagree": 0}, "mean_difference": -37.7, "mean_absolute_difference_as_percent_of_the_mean_size": 71.4, "mean_absolute_difference_in_changes_between_members_as_percent_of_their_mean_size": 62.8}, "HSE06-D3(BJ) against r²SCAN+rVV10": {"on_each_member's_sign": {"disagree": 0}, "on_each_pair's_order": {"disagree": 0}, "mean_difference": 6.37, "mean_absolute_difference_as_percent_of_the_mean_size": 12.1, "mean_absolute_difference_in_changes_between_members_as_percent_of_their_mean_size": 12.5}}}, {"quantity": "the binding energy per interface, in meV/Å²"}, {"quantity": "the gap, in eV", "methods_and_checks": ["Plane-wave PAW DFT in VASP, for free-standing layers with static nuclei, each in its method's own structure. Any values in HSE06 or the RPA are instead single points on the r²SCAN+rVV10 structures. Each layer's type of structure is assumed, and it may never have been made in that form. A stacking's letters are its planes' sites from the bottom, with capitals for the anions and a space between layers. A step is the electrostatic potential in the vacuum above less that below. r²SCAN+rVV10's steps are 10% off measured ones in bilayers and 20% in thicker stacks, for BN and dichalcogenides. It puts MoS₂'s above those of WS₂, MoSe₂ and WSe₂, where the one study of all four puts it lowest. Binding energies and gaps weren't checked against measurements. "], "members": [{"member": "3 layers, as AbbA BccB CaaC", "r²SCAN+rVV10": 1.827, "LDA": 1.321, "HSE06": 2.242}, {"member": "4 layers, as AbbA BccB CaaC AbbA", "r²SCAN+rVV10": 1.706, "LDA": 1.187, "HSE06": 2.119}, {"member": "5 layers, as AbbA BccB CaaC AbbA BccB", "r²SCAN+rVV10": 1.63, "LDA": 1.102, "HSE06": 2.042}], "agreement": {"margin": 0.01, "all methods": {"on_each_member's_sign": {"disagree": 0}, "on_each_pair's_order": {"disagree": 0}}, "LDA against r²SCAN+rVV10": {"on_each_member's_sign": {"disagree": 0}, "on_each_pair's_order": {"disagree": 0}, "mean_difference": -0.518, "mean_absolute_difference_as_percent_of_the_mean_size": 30.1, "mean_absolute_difference_in_changes_between_members_as_percent_of_their_mean_size": 11.2}, "HSE06 against r²SCAN+rVV10": {"on_each_member's_sign": {"disagree": 0}, "on_each_pair's_order": {"disagree": 0}, "mean_difference": 0.413, "mean_absolute_difference_as_percent_of_the_mean_size": 24.0, "mean_absolute_difference_in_changes_between_members_as_percent_of_their_mean_size": 1.5}}}]}